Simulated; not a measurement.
{"formula": "KCu4AsS4", "space_group": "P2_1", "property": "relaxed structure and ground state", "method": {"name": "B3LYP", "program": "dft", "in_general": "The crystal is relaxed with density functional theory in a plane-wave PAW code, using B3LYP, a hybrid functional that was fitted to molecules, with a fifth of exact exchange, with spin. DFT starts from a learned potential's guess (PET-MAD or PET-OMat) where that lies near the starting structure, and from the starting structure too where the guess goes far. A few collinear magnetic orders are tried wherever a moment survives, and the relaxation keeps the starting symmetry unless such an order lowers it. All this is at 0 K, for perfectly ordered crystals, without zero-point energy, spin–orbit coupling, a Hubbard U or long-range dispersion forces. Here r²SCAN relaxes each crystal first and searches its magnetic orders. B3LYP then relaxes it again on a coarser k-mesh, and its energy is corrected to the usual mesh by the change that r²SCAN shows between the two. In HSE06, where we tested it, that leaves an error of about 2 meV per atom in an insulator, and up to 20 in a metal. Where both functionals give a crystal no moments and a gap of over 0.15 eV, and r²SCAN shows that the coarser mesh displaces its structure, that is corrected in the same way."}, "structure": {"cell": {"a": 6.753, "b": 6.69, "c": 10.296, "beta": 106.16}, "sites": [["K", "2a", 0.1498, 0, 0.1338], ["Cu", "2a", 0.1292, 0.6009, 0.3933], ["Cu", "2a", 0.203, 0.2631, 0.5465], ["Cu", "2a", 0.3739, 0.2151, 0.9032], ["Cu", "2a", 0.4813, 0.969, 0.5071], ["As", "2a", 0.2986, 0.7451, 0.7502], ["S", "2a", 0.0434, 0.5614, 0.6], ["S", "2a", 0.1063, 0.9969, 0.8047], ["S", "2a", 0.3517, 0.5518, 0.9409], ["S", "2a", 0.4398, 0.7272, 0.358]], "relaxed_in": "B3LYP", "starting_structure": "a measured one from the Crystallography Open Database", "before_relaxation": {"space_group": "P2_1", "cell": {"a": 6.616, "b": 6.387, "c": 9.557, "beta": 103.38}, "sites": [["K", "2a", 0.1787, 0, 0.1367], ["Cu", "2a", 0.1379, 0.4965, 0.3891], ["Cu", "2a", 0.2065, 0.1414, 0.5634], ["Cu", "2a", 0.426, 0.1211, 0.8755], ["Cu", "2a", 0.4773, 0.8515, 0.5144], ["As", "2a", 0.2947, 0.6365, 0.7478], ["S", "2a", 0.035, 0.4436, 0.6034], ["S", "2a", 0.1169, 0.9042, 0.8069], ["S", "2a", 0.3341, 0.4398, 0.9491], ["S", "2a", 0.4385, 0.6191, 0.3415]]}}, "values": {"volume_Å3_per_atom": 22.34, "density_g_per_cm3": 3.69, "formation_energy_eV_per_atom": -0.529, "band_gap_eV": 2.95, "least_direct_gap_eV": 2.96, "magnetic_order": "none"}, "measured": ["Measured at an unlisted temperature: a = 6.616 Å, b = 6.387 Å, c = 9.557 Å and β = 103.38° (Yao et al., Journal of Solid State Chemistry, 2012; COD 1562758). The relaxed volume is 13.7% larger. In the measured cell, the relaxed fractional coordinates put the farthest atom 0.65 Å from its measured place. One K atom's 2 nearest As in the measured crystal lie at a mean of 3.59 Å, and in the relaxed one the same atoms lie at a mean of 3.92 Å. One Cu atom's 4 nearest S in the measured crystal lie at a mean of 2.37 Å, and in the relaxed one the same atoms lie at a mean of 2.56 Å. Either the calculation or the measurement may be at fault, since published coordinates are often much less sure than the cell."], "notes_on_the_results": {"notes": ["Relaxed KCu₄AsS₄: space group P2_1, 20 atoms in the primitive cell, 22.34 Å³ per atom, 3.69 g/cm³", "Neighbours: K has 7 S at 3.16 to 3.92 Å, 5 Cu at 3.46 to 3.94 Å and 2 As at 3.91 and 3.94 Å [1 more S at 4.04 Å]. Cu1 has 3 S (1 at 2.32, 1 at 2.37 and 1 at 2.38 Å) and 3 Cu (1 at 2.69, 1 at 2.71 and 1 at 2.72 Å). Cu2 has 3 S (1 at 2.34, 1 at 2.35 and 1 at 2.40 Å) and 4 Cu (1 at 2.71, 2 at 2.72 and 1 at 2.83 Å). Cu3 has 3 S (1 at 2.30, 1 at 2.32 and 1 at 2.36 Å) [CuS₃, with angles of 112, 115 and 128°]. Cu4 has 2 S at 2.19 Å (171° apart) and 3 Cu (1 at 2.69, 1 at 2.72 and 1 at 2.83 Å). As has 3 S (2 at 2.29 and 1 at 2.32 Å) and 2 K at 3.91 and 3.94 Å. S1 has 1 As at 2.32 Å, 3 Cu (1 at 2.34, 1 at 2.37 and 1 at 2.40 Å) and 1 K at 3.37 Å. S2 has 1 As at 2.29 Å, 2 Cu at 2.32 Å and 3 K (1 at 3.32, 1 at 3.88 and 1 at 3.92 Å). S3 has 1 As at 2.29 Å, 2 Cu at 2.30 and 2.36 Å and 2 K at 3.28 and 3.67 Å. S4 has 4 Cu (2 at 2.19, 1 at 2.35 and 1 at 2.38 Å) and 1 K at 3.16 Å.", "DFT ends in this structure both from the starting structure and from a learned potential's guess. Those two relaxations were in r²SCAN, from whose result B3LYP went on.", "Formation energy: −0.529 eV per atom, from bcc K (space group Im-3m), fcc Cu (space group Fm-3m), grey As (space group R-3m) and orthorhombic S₈ (space group Fddd).", "Magnetism: no moments.", "r²SCAN had relaxed the crystal to 19.36 Å³ per atom.", "Band gap (B3LYP): 2.95 eV, indirect, from the zone-boundary point k = (0.5, 0, −0.5) to a point near k = (0.17, 0, −0.24). The least direct gap is 2.96 eV, at a point near k = (0.2, 0, −0.24). On this structure r²SCAN's gap is 1.65 eV, and its least direct gap is 1.67 eV. Here k is in the reciprocal axes of the conventional cell."]}, "run_times": {"this_calculation": ["r²SCAN single point, 3 runs (20 atoms): from 20 s (12 k-points) to 46 s (24 k-points, spin-polarised) on 4 vCPUs (Intel Xeon), summing to 1.9 min.", "r²SCAN single point, 2 runs (20 atoms, 96 k-points): 12 to 24 s each on 16 vCPUs (AMD EPYC).", "r²SCAN relaxation, 2 runs (20 atoms): 12 s (18 k-points, 6 steps) and 37 s (24 k-points, 7 steps) on 16 vCPUs (Intel Xeon).", "B3LYP relaxation, 2 runs (20 atoms, 12 k-points): 51 s (2 steps) and 2.7 min (10 steps) on 16 vCPUs (Intel Xeon).", "r²SCAN single point with band energies, 3 runs (20 atoms, 24 k-points): from 18 s (bands at 20 k-points) to 30 s (bands at 74 k-points) on 16 vCPUs, summing to 73 s.", "B3LYP single point with band energies (20 atoms, 24 k-points, bands at 5 k-points): 2.0 min on 16 vCPUs (Intel Xeon).", "Together these used 2.3 vCPU-hours."]}}